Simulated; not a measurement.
{"formula": "Sc2FeRh5B2", "space_group": "P4/mbm", "property": "relaxed structure and formation energy", "method": {"name": "r²SCAN", "program": "dft", "known_error": "On magnetic metals in our tests, it missed measured formation enthalpies by 0.08 eV per atom and volumes by 2% on average. Its competing phases and elements may have used one too. Put on one zero, their energies agreed within 0.13 meV per atom in nine of ten, but about one magnetic run in fifty ended in another state."}, "notes": ["A learned potential took the relaxation's first steps, and DFT finished it. No distortion of lower symmetry was looked for, except any that an order of spins or orbitals brings, so the crystal may be unstable against one.", "The hull is built from a list of measured and predicted phases of these elements, in the same method. Most of those were relaxed by a learned potential and then loosely by DFT, which in a few left the potential's cell as it was.", "In our tests the cohesive energies of 22 transition metals missed by 0.4 eV per atom on average, and a compound carries its elements' errors in proportion.", "The states at the Fermi level are averaged over about 0.1 eV.", "A label such as Rh1 counts that element's sites, in the structure's order.", "Our list of phases has no other structure of this formula, so none was compared.", "r²SCAN puts the magnetic metals Cr, Fe and Co too low in energy beside many of their compounds, so one that has been made can seem unstable, most of all where that element is among its competing phases. In our tests, the formation energies of CoSb, Co₂P, Zr₂Co, HfCo₂, FeGe, FeSi and Cr₃Si lay about 0.1 to 0.2 eV per atom above measured ones, but those of Pt's alloys with Cr or Fe (CrPt₃, FePt, FePt₃ and Fe₃Pt) lay about as far below.", "r²SCAN can give a metal moments that are too large, or that the real one lacks, and can choose the wrong order."], "values": {"formation_energy_eV_per_atom": -0.809, "energy_above_hull_meV_per_atom": 0, "cohesive_energy_eV_per_atom": 6.04, "band_gap_eV": 0.0, "states_at_fermi_level_per_eV_per_atom": 0.27, "unenhanced_sommerfeld_coefficient_mJ_per_K2_per_mol_of_atoms": 0.64, "density_g_per_cm3": 8.65, "volume_Å3_per_atom": 13.09, "magnetic_order": "ferromagnetic", "kind_of_order_is_decided_in_this_method": true, "net_moment_μB_per_formula_unit": 4.75, "dimensions_of_bonding": 3, "is_polar": false, "nearest_neighbours_Å": {"Rh–B": 2.18, "Fe–Rh": 2.6, "Sc–B": 2.63}, "neighbours": {"Sc": "3 B (1 at 2.63 and 2 at 2.81 Å), 10 Rh (2 at 2.75, 4 at 2.83 and 4 at 2.92 Å) and 2 Sc at 3.05 Å", "Fe": "8 Rh at 2.60 Å [cube]", "Rh1": "4 B at 2.23 Å, 6 Rh (4 at 2.71 and 2 at 3.05 Å) and 4 Sc at 2.75 Å", "Rh2": "2 B at 2.18 Å (89° apart), 2 Fe at 2.60 Å, 6 Rh at 2.71 to 3.05 Å and 4 Sc (2 at 2.83 and 2 at 2.92 Å)", "B": "6 Rh (4 at 2.18 and 2 at 2.23 Å) and 3 Sc (1 at 2.63 and 2 at 2.81 Å)"}, "shortest_distances_of_other_pairs_Å": {"Fe–Fe": 3.05, "Sc–Fe": 3.42}, "lowest_mixture_of_other_formulas": [{"formula": "ScRh3B", "space_group": "Pm-3m", "share_of_atoms": 0.571, "formation_energy_eV_per_atom": -0.801, "structure_is_from": "the Materials Project"}, {"formula": "Sc3Rh5B2", "space_group": "P4/mbm", "share_of_atoms": 0.286, "formation_energy_eV_per_atom": -0.943, "structure_is_from": "the Materials Project"}, {"formula": "Fe2B", "space_group": "I4/mcm", "share_of_atoms": 0.086, "formation_energy_eV_per_atom": -0.243, "structure_is_from": "the Materials Project"}, {"formula": "Fe3Rh", "space_group": "P4/mmm", "share_of_atoms": 0.057, "formation_energy_eV_per_atom": -0.165, "structure_is_from": "Alexandria"}], "energy_above_that_mixture_meV_per_atom": -52}, "measured": ["Measured at an unlisted temperature: a = 9.268 Å and c = 3.057 Å (Nagelschmitz et al., Zeitschrift für anorganische und allgemeine Chemie, 2001; COD 1510684). The relaxed volume is 0.3% smaller. In the measured cell, the relaxed fractional coordinates put every atom within 0.01 Å of its measured place.", "Measured: saturation moment per atom 0.33 μB (ordered Ti3Co5B2 type, maximum measured value).", "Measured: volume 13.13 Å³/atom (diffraction)."], "structure": {"cell": {"a": 9.262, "c": 3.053}, "sites": [["Sc", "4g", 0.1749, 0.6749, 0], ["Fe", "2a", 0, 0, 0], ["Rh", "2c", 0, 0.5, 0.5], ["Rh", "8j", 0.0706, 0.2156, 0.5], ["B", "4g", 0.3756, 0.8756, 0]], "relaxed_in": "r²SCAN", "before_relaxation": {"source": "a measured one from the Crystallography Open Database", "space_group": "P4/mbm", "cell": {"a": 9.268, "c": 3.057}, "sites": [["Sc", "4g", 0.1752, 0.6752, 0], ["Fe", "2a", 0, 0, 0], ["Rh", "2c", 0, 0.5, 0.5], ["Rh", "8j", 0.0705, 0.2166, 0.5], ["B", "4g", 0.3755, 0.8755, 0]]}}, "notes_on_the_results": {"notes": ["The formation energy is relative to hcp Sc (ferromagnetic in r²SCAN, unlike the real metal; the moments lower it by about 40 meV per atom), ferromagnetic bcc Fe, fcc Rh and α-rhombohedral B.", "The relaxed crystal is itself among the listed phases, one from the Materials Project, and the Materials Project or the COD lists a sample in its space group.", "Its electrons could fill whole bands, but these overlap the next by at least 0.98 eV."]}, "run_times": {"relaxation_and_ground_state": ["r²SCAN single point, 2 runs (20 atoms): 16 s (162 k-points, light settings) and 21 s (32 k-points, spin-polarised) on 4 vCPUs (AMD EPYC).", "r²SCAN single point, 13 runs (spin-polarised): from 8 s (20 atoms, 162 k-points, light settings) to 86 s (40 atoms, 180 k-points) on 16 vCPUs (AMD EPYC), summing to 6.9 min.", "r²SCAN relaxation, 2 runs (spin-polarised, 4 steps): 18 s (20 atoms, 144 k-points) and 86 s (40 atoms, 72 k-points) on 16 vCPUs (AMD EPYC).", "r²SCAN single point (20 atoms, 162 k-points, spin-polarised, light settings): 25 s on 16 vCPUs (AMD EPYC).", "r²SCAN single point with band energies (20 atoms, 320 k-points, bands at 114 k-points, spin-polarised): 41 s on 16 vCPUs (AMD EPYC).", "Together these used 2.6 vCPU-hours."]}}